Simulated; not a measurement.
{"formula": "Si0.891Ge0.109", "space_group": "Fd-3m", "property": "random alloy", "of": {"alloy": "Si1-xGex", "x": 0.109}, "method": {"name": "r²SCAN on a special quasirandom cell of 110 atoms, at 0 K and without the entropy of mixing; the gap is HSE06's without spin–orbit coupling, self-consistent on one k-point, plus what a dense mesh adds in the end members, and with degenerate band edges averaged", "program": "The DFT code, and icet 4.0 for the arrangement", "known_error": "In our tests on 14 alloys of tetrahedral semiconductors, the gap (with spin–orbit coupling, where that was calculated) was on average 0.2 eV narrower than the measured one (mostly at low temperature); outside the nitrides the bowing was on average 0.1 eV off, and usually too small; and six alloys' interaction parameters lay on average 0.03 eV from those fitted to phase diagrams, usually above."}, "notes": ["The distances are means over each shared site's 4 nearest atoms.", "The formation energy is relative to diamond Si and diamond Ge.", "Our list of phases has no other structure of this formula, so none was compared.", "Coordinates of k are in the reciprocal axes of the conventional cell."], "values": {"band_gap_eV": 1.12, "band_gap_with_spin_orbit_eV": 1.09, "gap_type": "indirect", "valence_top_at": "Γ", "conduction_bottom_at": "near k = (0.86, 0, 0)", "bowing_at_this_x_eV": 0.14, "end_members_gaps_in_this_structure_eV": {"Si": 1.14, "Ge": 0.77}, "mixing_energy_meV_per_atom": 3.2, "interaction_parameter_eV_per_shared_site": 0.033, "formation_energy_eV_per_atom": 0.003, "density_g_per_cm3": 2.68, "volume_Å3_per_atom": 20.41, "volume_above_vegards_law_percent": -0.2, "mean_nearest_neighbour_distances_Å": {"Si–Si": 2.36, "Si–Ge": 2.39, "Ge–Ge": 2.43}}, "structure": {"origin_choice": 2, "cell": {"a": 5.466}, "sites": [[{"Si": 0.891, "Ge": 0.109}, "8a", 0.125, 0.125, 0.125]], "relaxed_in": "r²SCAN", "starting_structure": "one between the relaxed Si and Ge, both begun in the structure of Si, which is a measured one from the Crystallography Open Database"}, "ground_state": {"method": "r²SCAN", "program": "dft", "energy_above_hull_meV_per_atom": 3}, "notes_on_the_results": {"notes": ["The gap with spin–orbit coupling is HSE06's, less the 0.03 eV that the coupling takes from r²SCAN's gap in this cell.", "The bowing is of the gap from Γ to near k = (0.86, 0, 0), which is 1.14 eV in Si and 1.07 in Ge.", "The structure is the supercell's average, in Si's symmetry, and the atoms lie up to 0.06 Å from its sites. A learned potential took the relaxation's first steps, and DFT finished it."]}, "run_times": {"this_property": ["r²SCAN single point, 6 runs (2 atoms): from 1 s (6×6×6 k-mesh, spin-polarised) to 4 s (440 k-points) on 4 vCPUs, summing to 14 s.", "r²SCAN relaxation, 2 runs (2 atoms): 2 s (432 k-points, 3 steps) and 4 s (7×7×7 k-mesh, 4 steps) on 4 vCPUs (Intel Xeon).", "r²SCAN relaxation (110 atoms, 2×2×2 k-mesh, 4 steps): 8.3 min on 16 vCPUs (Intel Xeon).", "r²SCAN single point with band energies, 7 runs (2 atoms): from 1 s (8×8×8 k-mesh, bands at 109 k-points) to 3 s (55 k-points, bands at 3 k-points) on 4 vCPUs, summing to 14 s.", "r²SCAN single point with band energies (110 atoms, 1 k-point, bands at 4 k-points): 2.1 min on 16 vCPUs (Intel Xeon).", "The learned potential PET-MAD, relaxations of the shaken end members, with the choice of their supercell (110 atoms): 42 s on 4 vCPUs (Intel Xeon).", "HSE06 single point with band energies, 4 runs (2 atoms, bands at 3 k-points): from 6 s (7×7×7 k-mesh) to 45 s (55 k-points) on 16 vCPUs, summing to 95 s.", "icet and the learned potential PET-MAD, search for a special quasirandom structure, and its relaxation to start DFT from (110 atoms): 34 s on 4 vCPUs (Intel Xeon).", "r²SCAN+SOC single point with band energies, 2 runs (2 atoms, 55 k-points, bands at 3 k-points): 5 to 9 s each on 4 vCPUs.", "r²SCAN+SOC single point with band energies (110 atoms, 1 k-point, bands at 2 k-points): 21 min on 16 vCPUs (Intel Xeon).", "HSE06 single point with unfolded bands (110 atoms, 1 k-point, bands at 2 k-points): 14 min on 16 vCPUs (Intel Xeon).", "Together these used 13 vCPU-hours.", "Its runs, timed or not, include those on its pure end members."]}}